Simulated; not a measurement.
{"formula": "SrCuAs2", "space_group": "Cmcm", "property": "optical response and colour of a metal", "method": {"name": "r²SCAN", "program": "dft", "known_error": "In our tests on 21 metals, its reflectance near 633 nm missed the measured one by 4 percentage points in the median, but by 19 to 28 in copper, TiN and AuAl₂, and in an earlier test by 38 in VN."}, "notes": ["The spectrum is that of independent particles, without local fields or spin–orbit coupling. The free electrons' damping isn't calculated, but taken as 0.1 eV. The transitions between bands are smeared by 0.1 eV, and their lifetimes, which would smooth peaks and dips, are left out.", "A reflectance is a flat surface's at normal incidence, and the colour is that of its mirror reflection in daylight. They and ε are means over polarisations. The film is free-standing and has that mean ε, and the sunlight is AM1.5G. The sphere is far smaller than the wavelength, and a value for a range is a mean over photon energy. The dip is the lowest clear local minimum from 390 to 750 nm, and its place is only rough.", "r²SCAN puts the filled d bands of Cu too high, so any transitions from them begin too low, in a true metal by some tenths of an eV.", "The lowest plasmon is taken as the first energy at which ε₁ rises through zero with an ε₂ under 2, or under 5 if that zero is sharp. The strongest peak of energy loss can lie far higher. Over 8 eV ε₁ often grazes zero, so the plasmon can be many eV wide, and another zero could have counted. Its energy hasn't been tested against measurement."], "values": {"unscreened_plasma_energy_of_free_electrons_eV": 5.51, "least_unscreened_plasma_energy_over_polarisations_eV": 1.39, "polarisation_of_plasmon_and_onset": "along c", "lowest_plasmon_eV": 14.28, "interband_onset_eV": null, "reflectance_percent": {"450 nm": 35, "550 nm": 40, "633 nm": 49, "650 nm": 51}, "permittivity_at_633_nm": {"ε1": 1.1, "ε2": 6.8}, "dip_in_reflectance": {"wavelength_nm": 420, "reflectance_percent": 32}, "interband_ε2": {"0.5 eV": 21, "0.75 eV": 9.8, "1 eV": 8.6, "1.25 eV": 5.5, "1.5 eV": 5.3, "2 eV": 6.5, "3 eV": 8.0, "5 eV": 7.9}, "colour_CIELAB": {"L*": 70, "a*": 4, "b*": 8, "C*": 9}, "sunlight_absorbed_by_an_opaque_piece_percent": 45, "daylight_through_a_10_nm_film_percent": 49, "width_of_hyperbolic_range_eV": 1.12, "absorption_of_a_small_sphere_in_water_um2_per_um3": {"400 to 700 nm": 22, "700 to 1350 nm": 5.8}, "mean_interband_ε2_from_800_to_2500_nm": 8.8}, "structure": {"cell": {"a": 4.429, "b": 16.629, "c": 4.598}, "sites": [["Sr", "4c", 0, 0.1053, 0.25], ["Cu", "4c", 0, 0.3178, 0.25], ["As", "4c", 0, 0.4652, 0.25], ["As", "4c", 0, 0.7483, 0.25]], "relaxed_in": "r²SCAN", "starting_structure": "a calculated one from the Alexandria database"}, "ground_state": {"method": "r²SCAN", "program": "dft", "energy_above_hull_meV_per_atom": 26, "magnetic_order": "none"}, "notes_on_the_results": {"notes": ["The free electrons' plasma energy is 5.51 eV (5.5 along a, 1.4 along b and 7.7 along c). The plasmon is given for light polarised along c, where the crystal conducts best. That polarisation's ε₁ first rises through zero at 2.95 eV, but with an ε₂ of 7.4 that is too damped to count as a plasmon. The lowest zero that is sharp, or has little loss, is the plasmon at 14.28 eV.", "Up to 8 eV, the mean ε₂ of the transitions between bands has a local peak of 11 at 4.1 eV. For light polarised along c, the ε₂ of the transitions between bands is already over 1 at 0.3 eV, the lowest energy that is looked at, so no onset is given. A clear window, in which it stays under 1 just above the plasmon, is looked for only where the plasmon lies under 5 eV.", "At 633 nm, by axis, ε is −2.6 + 4.0i along a, 14 + 7.5i along b and −7.8 + 9.0i along c. Depending on the polarisation, it reflects 47% along a, 37% along b and 64% along c, a contrast of 27 points.", "Between 0.5 and 5 eV, a small sphere of it in water absorbs with its most prominent peak at 2.04 eV, where its cross-section for each volume is 25 μm² per μm³ and ε is −1.8 + 3.9i for the polarisation that absorbs most. By 5 eV that cross-section has risen further, to 61. The sphere's plasmon needs ε₁ near −3.5 and a small ε₂.", "From 0.73 eV to 1.85 eV the crystal is hyperbolic: ε₁ is negative for one polarisation and positive for another, and in both larger in size than ε₂. The loss matters least at 1.20 eV, where ε is −21 + 10i along a, 11 + 3.4i along b and −36 + 9.4i along c. Its lower end is set by the positive ε₁, and just beyond it ε is 7.2 + 7.3i along b. Its upper end is set by the negative ε₁, and just beyond it ε is −8.9 + 8.9i along c."]}, "run_times": {"this_property": ["r²SCAN single point with independent-particle optics (8 atoms, 384 k-points, 192-point k-mesh for the optics, 120 bands, k·p interpolation between the k-points): 88 s on 4 vCPUs (AMD EPYC)."]}}